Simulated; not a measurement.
{"formula": "VFeSi", "space_group": "Amm2", "property": "electric field gradients and quadrupole couplings", "method": {"name": "r²SCAN", "program": "dft", "known_error": "In our tests on 74 crystals, none a known magnet or with a U, 83 quadrupole couplings lay typically 10% from the measured ones, but small ones can be far off, and in four salts with nearly degenerate d orbitals Fe's Mössbauer splittings were mostly 1.6 to 3 times too large."}, "notes": ["The gradients are for atoms at rest. Vzz is the tensor's principal value of largest size. A coupling is the size of eQVzz/h, for the isotope's tabulated quadrupole moment Q (Stone, IAEA, INDC(NDS)-0833, 2021). A site's number counts its element's sites in the structure's order.", "The gradients are those of the magnetic state, whose order, uneven filling of the orbitals or slight distortion can give a site a gradient or an asymmetry that the structure's symmetry forbids. Where it makes a site's atoms differ, the largest is given. An NQR line leaves out the hyperfine field of that order, which would split it.", "The remaining notes are on the crystal's structure and ground state.", "r²SCAN puts the magnetic metals Cr, Fe and Co too low in energy beside many of their compounds, so one that has been made can seem unstable, most of all where that element is among its competing phases.", "r²SCAN can give a metal moments that are too large, or that the real one lacks, and can choose the wrong order."], "caution": "Some of these results are doubtful; see the notes after them.", "values": {"sites": {"V1": {"Vzz_1e21_V_per_m2": 1.38, "asymmetry": 0.26, "Vzz_axis": "along b", "isotope": "51V", "quadrupole_coupling_size_MHz": 1.74, "highest_NQR_line_MHz": 0.369}, "V2": {"Vzz_1e21_V_per_m2": 1.65, "asymmetry": 0.13, "Vzz_axis": "at 43° to its shortest bond (to Si)", "isotope": "51V", "quadrupole_coupling_size_MHz": 2.07, "highest_NQR_line_MHz": 0.443}, "Fe1": {"Vzz_1e21_V_per_m2": -1.65, "asymmetry": 0.86}, "Fe2": {"Vzz_1e21_V_per_m2": 1.67, "asymmetry": 0.33}, "Si1": {"Vzz_1e21_V_per_m2": 0.27, "asymmetry": 0.15}, "Si2": {"Vzz_1e21_V_per_m2": 1.83, "asymmetry": 0.15}}}, "structure": {"cell": {"a": 3.245, "b": 10.84, "c": 6.263}, "sites": [["V", "2a", 0, 0, 0], ["V", "4d", 0, 0.2026, 0.3899], ["Fe", "2b", 0.5, 0, 0.3374], ["Fe", "4e", 0.5, 0.1315, 0.7185], ["Si", "2a", 0, 0, 0.5948], ["Si", "4e", 0.5, 0.165, 0.0912]], "relaxed_in": "r²SCAN", "starting_structure": "a calculated one from the Alexandria database"}, "ground_state": {"method": "r²SCAN", "program": "dft", "energy_above_hull_meV_per_atom": 16, "magnetic_order": "antiferromagnetic"}, "notes_on_the_results": {"notes": ["By Löwdin's projections, V1's d orbitals hold 4.09 electrons, and dxy + dx²−y² − (dxz + dyz)/2 − dz² is −0.01, with z along the axis of Vzz; V2's d orbitals hold 4.07 electrons, and dxy + dx²−y² − (dxz + dyz)/2 − dz² is −0.01, with z along the axis of Vzz. These counts move charge from anions to cations, so they compare only between sites with like neighbours, and to about 0.03 electron. A positive imbalance makes Vzz more positive, but uneven p orbitals, which aren't counted, often outweigh it.", "At Fe1, Fe2, Si1 and Si2, a coarser mesh of k-points may change the gradient by up to a quarter, or by 0.04 × 10²¹ V/m² where it is small.", "Where the asymmetry is near 1, Vzz's sign and axis say little.", "The remaining notes are on the crystal's structure and ground state.", "The crystal's structure is within 0.1 Å of space group P-62m.", "The crystal's relaxation began in space group Ima2 with 18 atoms in the primitive cell, and ended within 0.03 Å of the higher symmetry of space group Amm2.", "Learned potentials relaxed some other structures of this formula and put them higher, and DFT didn't calculate them, so one may still be lower."]}, "run_times": {"this_property": ["r²SCAN single point with electric field gradients, 2 runs (36 atoms, spin-polarised): 1.9 min (120 k-points) and 3.4 min (224 k-points) on 16 vCPUs (AMD EPYC).", "r²SCAN single point (36 atoms, 192 k-points, spin-polarised): 3.2 min on 16 vCPUs (AMD EPYC).", "Together these used 2.2 vCPU-hours."]}}